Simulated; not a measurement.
{"formula": "LaScIn2", "space_group": "P4/mmm", "property": "plasma frequency and Fermi velocity", "method": {"name": "r²SCAN", "program": "The DFT code and BoltzTraP2 26.3.1", "known_error": "In our tests on 28 metals, its plasma frequencies missed the measured ones by 13% in the median and were mostly too high, most of all in the magnets Fe and FeSn, at 1.7 and 2.6 times the measured."}, "notes": ["BoltzTraP2 interpolated the bands from 192 irreducible k-points. The sums over the Fermi surface are at 300 K, without spin–orbit coupling. The plasma frequency is Drude's, unscreened. All electrons are taken to have one mean free path λ, which isn't calculated. Correlations that make electrons heavier are left out.", "These are the figures of the magnetic order that is given, and can change much with that order."], "caution": "The crystal's structure or ground state is in some doubt; see the notes after the results.", "values": {"plasma_frequency_eV": 3.53, "rms_fermi_velocity_1e5_m_per_s": 4.65, "resistivity_times_mean_free_path_1e-16_ohm_m2": 20.6, "lowest_plasma_frequency_eV": 2.93, "highest_plasma_frequency_eV": 3.8, "resistivity_times_mean_free_path_along_best_axis_1e-16_ohm_m2": 17.8, "resistivity_times_mean_free_path_along_worst_axis_1e-16_ohm_m2": 30.1, "spin_polarisation_of_current_percent": -11}, "structure": {"cell": {"a": 3.716, "c": 7.657}, "sites": [["La", "1a", 0, 0, 0], ["Sc", "1b", 0, 0, 0.5], ["In", "2h", 0.5, 0.5, 0.2873]], "relaxed_in": "r²SCAN", "starting_structure": "a calculated one from the Alexandria database"}, "ground_state": {"method": "r²SCAN", "program": "dft", "energy_above_hull_meV_per_atom": 29, "magnetic_order": "ferromagnetic", "kind_of_order_is_decided_in_this_method": false}, "notes_on_the_results": {"notes": ["The plasma frequency is 3.80 eV in the ab plane and 2.93 along c, with a root mean square of 3.53.", "The resistivity times λ is 17.8 × 10⁻¹⁶ Ω m² in the ab plane and 30.1 along c, with a harmonic mean of 20.6.", "The mean plasma frequency is 2.36 eV for the majority spin and 2.63 eV for the minority spin, which add in squares. In these sums the two spins have 0.26 and 0.33 states per eV and atom, with root-mean-square velocities of 4.69 and 4.62 × 10⁵ m/s. With one relaxation time, the current's spin polarisation is 11%, in favour of the minority spin.", "The remaining notes are on the crystal's structure and ground state.", "The magnetic order is undecided, since the lowest states are too close to rank with confidence. DFT often gives a metal weak moments that the real one lacks, so this one's may not be real."]}, "run_times": {"this_property": ["r²SCAN single point with band energies, 3 runs (4 atoms, 1,944 k-points, spin-polarised): from 18 s (bands at 75 k-points) to 26 s (bands at 320 k-points) on 16 vCPUs (AMD EPYC), summing to 62 s.", "BoltzTraP2, band interpolation and Boltzmann transport, 2 runs (4 atoms, 9 bands): 8 s (192 irreducible k-points) and 9 s (75 irreducible k-points) on 4 vCPUs (AMD EPYC).", "Together these used 18 vCPU-minutes."]}}